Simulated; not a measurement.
{"formula": "LiTl2LaBr6", "space_group": "P2_1/c", "property": "Bader charges", "method": {"name": "r²SCAN+rVV10, with Bader's analysis of the density", "program": "our DFT code", "known_error": "In our tests on over 100 crystals, our DFT code's and VASP's mean charges of an element differed by 0.01 e in the median, and by about 0.3 e at most, in perchlorates, where our DFT code's match a calculation with all the electrons."}, "notes": ["A Bader charge is not an oxidation state: in a salt it's usually smaller, and in an alloy it also counts how the atoms share the space.", "Our own script averages the atoms' charges, and gives any maximum of the density on a bond between two like atoms of a non-metal or metalloid to those atoms.", "The values leave out spin–orbit coupling.", "The remaining notes are on the crystal's structure and ground state.", "Without spin–orbit coupling, the gap in r²SCAN+rVV10 of a halide of Tl or Pb is typically about 10% too narrow.", "With spin–orbit coupling a gap in r²SCAN+rVV10 is usually too narrow, so it needn't be nearer the real one than the gap without."], "structure": {"cell": {"a": 7.419, "b": 7.957, "c": 13.065, "beta": 123.97}, "sites": [["Li", "2a", 0, 0, 0], ["Tl", "4e", 0.218, 0.0833, 0.7472], ["La", "2d", 0.5, 0, 0.5], ["Br", "4e", 0.128, 0.1997, 0.4516], ["Br", "4e", 0.259, 0.6858, 0.4524], ["Br", "4e", 0.3402, 0.0171, 0.2388]], "relaxed_in": "r²SCAN+rVV10", "starting_structure": "a calculated one from the Alexandria database"}, "values": {"mean_charges_e": {"Li": 0.92, "Tl": 0.7, "La": 2.0, "Br": -0.72}, "mean_basin_volumes_Å3": {"Li": 4.0, "Tl": 31.7, "La": 21.3, "Br": 38.5}}, "ground_state": {"method": "r²SCAN+rVV10", "program": "our DFT code", "energy_above_hull_meV_per_atom": 53, "magnetic_order": "none"}, "run_times": {"this_property": ["Our DFT code, r²SCAN+rVV10 single point with Bader charges (20 atoms, 72 k-points): 40 s on 16 vCPUs (Intel Xeon)."]}}